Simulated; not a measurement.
{"formula": "Cu2CdGeTeSe3", "space_group": "Cm", "property": "self-trapping of a carrier as a small polaron", "of": {"carrier": "hole"}, "method": {"name": "r²SCAN+rVV10 supercell at one k-point, searched from several distortions in PBEsol, with the carrier's self-interaction avoided by taking its energy from an orbital of the distorted, neutral cell and its forces from a run with a twentieth of it", "program": "VASP 6.6.1, with our DFT code for the permittivities", "known_error": "In 34 cases in oxides and halides, of which only three were free holes, it agreed with measurement on whether a carrier traps itself."}, "notes": ["A starting distortion around a single atom was calculated for Cu, Se and Te, and for no other element.", "Only a few of the crystal's bonds and sites were distorted, so a trap elsewhere isn't ruled out.", "The values leave out spin–orbit coupling.", "The remaining notes are on the crystal's structure and ground state.", "The ground state's two gaps alone don't show whether spin–orbit coupling has inverted the bands.", "r²SCAN+rVV10 puts Cu's and Ag's filled d levels too high, so such a compound's gap is typically 0.6 to 1.1 eV too narrow, and can close."], "values": {"trapping_energy_eV": 0.0}, "structure": {"cell": {"a": 8.29, "b": 8.259, "c": 6.937, "beta": 125.91}, "sites": [["Cu", "4b", 0, 0.2365, 0], ["Cd", "2a", 0.4921, 0, 0.4749], ["Ge", "2a", 0.978, 0, 0.4824], ["Te", "2a", 0.3632, 0, 0.7678], ["Se", "2a", 0.8868, 0, 0.7536], ["Se", "4b", 0.3545, 0.2704, 0.2157]], "relaxed_in": "r²SCAN+rVV10", "starting_structure": "a calculated one from the Open Quantum Materials Database"}, "ground_state": {"method": "r²SCAN+rVV10", "program": "our DFT code", "energy_above_hull_meV_per_atom": 17, "magnetic_order": "none"}, "notes_on_the_results": {"notes": ["The supercell has 48 atoms, and its images lie 10.8 Å apart. In that cell, at one mean-value k-point, away from Γ, VASP relaxed seven starting distortions with PBEsol, in which none bound the hole, and then the likeliest of them with r²SCAN+rVV10. In r²SCAN+rVV10, at that k-point, the undistorted cell's highest filled orbital is 55% on Cu, 26% on Se and 16% on Te, counting only what lies within spheres about the atoms.", "No self-trapped hole was found. From the likeliest starting structure it spread too far to count as localised in both functionals, even when the forces that it exerts on the atoms were artificially increased. So the trapping energy is given as 0. A large polaron, wider than the cell, isn't ruled out."]}, "run_times": {"this_property": ["Our DFT code, r²SCAN single point, 2 runs (8 atoms): 12 s (60 k-points) and 26 s (200 k-points) on 4 vCPUs (AMD EPYC).", "Our DFT code, r²SCAN single point with band energies (8 atoms, 128 k-points, bands at 172 k-points): 19 s on 16 vCPUs (AMD EPYC).", "Our DFT code, r²SCAN single point with band energies (8 atoms, 128 k-points, bands at 15 k-points): 20 s on 4 vCPUs (AMD EPYC).", "Our DFT code, r²SCAN DFPT permittivity and Born charges with their ground state (8 atoms, 45 k-points): 3.2 min on 16 vCPUs (AMD EPYC).", "Our DFT code, r²SCAN DFPT Γ-point phonons with their ground state (8 atoms, 45 k-points): 16 min on 16 vCPUs (AMD EPYC)."]}}